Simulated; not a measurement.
{"formula": "ZnCrN2", "space_group": "Pna2_1", "property": "Bader charges", "method": {"name": "r²SCAN, with Bader's analysis of the density", "program": "our DFT code", "known_error": "In our tests on over 100 crystals, our DFT code's and VASP's mean charges of an element differed by 0.01 e in the median, and by about 0.3 e at most, in perchlorates, where our DFT code's match a calculation with all the electrons."}, "notes": ["A Bader charge is not an oxidation state: in a salt it's usually smaller, and in an alloy it also counts how the atoms share the space.", "Our own script averages the atoms' charges, and gives any maximum of the density on a bond between two like atoms of a non-metal or metalloid to those atoms.", "Electrons between the atoms, as in an electride, count as an atom's unless the density has a maximum there.", "The remaining notes are on the crystal's structure and ground state.", "r²SCAN can give a metal moments that are too large, or that the real one lacks, and can choose the wrong order."], "caution": "The crystal's structure or ground state is in some doubt; see the notes after the results.", "values": {"mean_charges_e": {"Zn": 1.14, "Cr": 1.7, "N": -1.42}, "mean_basin_volumes_Å3": {"Zn": 10.5, "Cr": 8.5, "N": 13.0}}, "structure": {"cell": {"a": 5.511, "b": 6.328, "c": 5.162}, "sites": [["Zn", "4a", 0.0891, 0.122, 0], ["Cr", "4a", 0.076, 0.6268, 0.0025], ["N", "4a", 0.0667, 0.612, 0.641], ["N", "4a", 0.1007, 0.1394, 0.6058]], "relaxed_in": "r²SCAN", "starting_structure": "a calculated one from the Materials Project"}, "ground_state": {"method": "r²SCAN", "program": "our DFT code", "energy_above_hull_meV_per_atom": 57, "magnetic_order": "ferromagnetic"}, "notes_on_the_results": {"notes": ["The remaining notes are on the crystal's structure and ground state.", "The ground state's bands, in r²SCAN, touch or overlap only slightly, and that functional can close a real gap."]}, "run_times": {"this_property": ["Our DFT code, r²SCAN single point with Bader charges (16 atoms, 490 k-points, spin-polarised): 44 s on 16 vCPUs (AMD EPYC)."]}}